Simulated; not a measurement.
{"formula": "IrPdZn4", "space_group": "C2/m", "property": "optical response and colour of a metal", "method": {"name": "r²SCAN", "program": "dft", "known_error": "In our tests on 21 metals, its reflectance near 633 nm missed the measured one by 4 percentage points in the median, but by 19 to 28 in copper, TiN and AuAl₂, and in an earlier test by 38 in VN."}, "notes": ["The spectrum is that of independent particles, without local fields or spin–orbit coupling. The free electrons' damping isn't calculated, but taken as 0.1 eV. The transitions between bands are smeared by 0.1 eV, and their lifetimes, which would smooth peaks and dips, are left out.", "A reflectance is a flat surface's at normal incidence, and the colour is that of its mirror reflection in daylight. They and ε are means over polarisations. The film is free-standing and has that mean ε, and the sunlight is AM1.5G. The sphere is far smaller than the wavelength, and a value for a range is a mean over photon energy.", "The lowest plasmon is taken as the first energy at which ε₁ rises through zero with an ε₂ under 2, or under 5 if that zero is sharp. The strongest peak of energy loss can lie far higher. Over 8 eV ε₁ often grazes zero, so the plasmon can be many eV wide, and another zero could have counted. Its energy hasn't been tested against measurement."], "values": {"unscreened_plasma_energy_of_free_electrons_eV": 6.3, "least_unscreened_plasma_energy_over_polarisations_eV": 5.43, "polarisation_of_plasmon_and_onset": "in the direction in which the crystal conducts best", "lowest_plasmon_eV": 14.91, "interband_onset_eV": null, "reflectance_percent": {"450 nm": 46, "550 nm": 54, "633 nm": 60, "650 nm": 61}, "permittivity_at_633_nm": {"ε1": -7.4, "ε2": 13}, "interband_ε2": {"0.5 eV": 49, "0.75 eV": 40, "1 eV": 28, "1.25 eV": 26, "1.5 eV": 17, "2 eV": 12, "3 eV": 11, "5 eV": 8.5}, "plasmonic_quality_−ε1/ε2_at_633_nm": 0.58, "colour_CIELAB": {"L*": 79, "a*": 2, "b*": 8, "C*": 8}, "sunlight_absorbed_by_an_opaque_piece_percent": 35, "daylight_through_a_10_nm_film_percent": 35, "width_of_hyperbolic_range_eV": 0.0, "absorption_of_a_small_sphere_in_water_um2_per_um3": {"400 to 700 nm": 21, "700 to 1350 nm": 5.1}, "mean_interband_ε2_from_800_to_2500_nm": 31}, "structure": {"cell": {"a": 8.849, "b": 2.865, "c": 7.168, "beta": 113.9}, "sites": [["Ir", "2a", 0, 0, 0], ["Pd", "2c", 0, 0, 0.5], ["Zn", "4i", 0.3365, 0, 0.1646], ["Zn", "4i", 0.3357, 0, 0.6721]], "relaxed_in": "r²SCAN", "starting_structure": "a calculated one from the Alexandria database"}, "ground_state": {"method": "r²SCAN", "program": "dft", "energy_above_hull_meV_per_atom": 62, "magnetic_order": "none"}, "notes_on_the_results": {"notes": ["The free electrons' plasma energy is 6.30 eV (7.0 nearly perpendicular to the bc plane, 6.4 at 5° from c and 5.4 along b). The plasmon is given for light polarised in the direction in which the crystal conducts best. That polarisation's ε₁ first rises through zero at 3.42 eV, but with an ε₂ of 9.5 that is too damped to count as a plasmon. The lowest zero that is sharp, or has little loss, is the plasmon at 14.91 eV.", "For light polarised in the direction in which the crystal conducts best, the ε₂ of the transitions between bands is already over 1 at 0.3 eV, the lowest energy that is looked at, so no onset is given. A clear window, in which it stays under 1 just above the plasmon, is looked for only where the plasmon lies under 5 eV.", "At 633 nm, by axis, ε is −13 + 15i at 6° from c, −9.4 + 13i nearly perpendicular to the bc plane and 0.25 + 11i along b. Depending on the polarisation, the reflectance runs from 43 to 70%, a contrast of 27 points.", "The absorption of a small sphere of it in water has no strong, clear peak between 0.5 and 5 eV, but rises to 54 μm² per μm³ by 5 eV. The sphere's plasmon needs ε₁ near −3.5 and a small ε₂.", "From 1.94 eV to 5.24 eV, ε₁ is negative for one polarisation and positive for another. But to count as hyperbolic it has to be larger in size than ε₂ in both, and no such range is 0.05 eV wide. Within that stretch it comes nearest at 2.64 eV, where ε is −5.0 + 12i at 7° from c and 4.0 + 11i along b."]}, "run_times": {"this_property": ["r²SCAN single point with independent-particle optics (6 atoms, 735 k-points, 80 bands, k·p interpolation between the k-points): 1.8 min on 4 vCPUs (AMD EPYC)."]}}